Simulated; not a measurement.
{"formula": "BaAl(BO3)F2", "space_group": "P6_3/m", "property": "spin–orbit splittings at the band edges", "method": {"name": "r²SCAN with spin–orbit coupling", "program": "dft", "known_error": "In our tests on 11 semiconductors with no atom heavier than tellurium, r²SCAN's split-off energies were typically 5% under the measured ones (in Carrier and Wei, arXiv:cond-mat/0403409), while its gaps are usually too narrow, and its spin splittings have had only one test against measurement (Sakano et al., arXiv:1205.3005)."}, "notes": ["The bands, and so the gap, were made self-consistent with spin–orbit coupling, with no atom moved.", "The crystal has an inversion, which with time reversal keeps every level twofold, so no band's spins are split.", "The remaining notes are on the crystal's structure and ground state.", "The gap in r²SCAN is typically 20 to 30% too narrow, by our tests."], "structure": {"cell": {"a": 4.887, "c": 9.372}, "sites": [["Ba", "2b", 0, 0, 0], ["Al", "2c", "1/3", "2/3", 0.25], ["B", "2d", "2/3", "1/3", 0.25], ["O", "6h", 0.3829, 0.0555, 0.25], ["F", "4f", "1/3", "2/3", 0.0538]], "relaxed_in": "r²SCAN", "starting_structure": "a calculated one from the Materials Project"}, "values": {"r²SCAN_gap_without_the_coupling_eV": 7.21, "r²SCAN_gap_with_the_coupling_eV": 7.2, "valence_top_at": "H", "conduction_bottom_at": "Γ", "valence_spin_splitting_meV": 0, "valence_spin_splitting_coefficient_α_eV_Å": 0, "conduction_spin_splitting_meV": 0, "conduction_spin_splitting_coefficient_α_eV_Å": 0}, "measured": ["Measured on BaAlBO3F2 (P-62c): optical gap 7.52 eV (UV absorption edge)."], "ground_state": {"method": "r²SCAN", "program": "dft", "energy_above_hull_meV_per_atom": 0, "magnetic_order": "none"}, "notes_on_the_results": {"notes": ["Without the coupling, neither edge is a threefold level that lies clear of the other bands, so no split-off energy is given."]}, "run_times": {"this_property": ["r²SCAN+SOC single point with band energies (16 atoms, 75 k-points, with a search for the band edges over many further k-points): 8 s on 16 vCPUs (AMD EPYC)."]}}